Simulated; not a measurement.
{"material": "amorphous GeO₂", "defect": "Ni in place of Ge", "method": "These results are calculated by density functional theory, in the hybrid HSE06 unless a key names another functional. The film is modelled by 6 periodic cells, with no surface, which were chosen from 11 for a low energy and a wide gap. First the learned potential PET-MAD-S 1.6 quenched them from the melt at about 60 K/ps, with springs to keep hot anions from pairing. r²SCAN then aged each by keeping whichever of over 100 local disturbances lowered it, and r²SCAN+rVV10 relaxed it to zero stress. Plain r²SCAN then relaxed its atoms once more. Each site is a random Ge atom of a cell. The film only relaxes about the defect, and isn't melted or annealed with it, so an impurity that was there during growth may be bonded otherwise. Our plane-wave PAW DFT code relaxed each charge at fixed volume and spin, first in r²SCAN (500 eV) from distorted starts and from the neighbouring charges' structures, and then in HSE06 (450 eV) from the best of those, at the k-point (¼, ¼, ¼), with Γ too for the band edges. Spin–orbit coupling and zero-point motion are left out. Charged cells have Kumagai and Oba's correction, and vertical levels that of Gake et al., both in our own code, with the film's dielectric constants from perturbation theory in r²SCAN, at Γ in one to three of its cells.", "known_error": "In our tests, mostly on vacancies, H and main-group guests in oxides and nitrides, a site's thermodynamic level in HSE06 moved by 0.05 eV in VASP at the same structures (root mean square), by 0.2 in a cell four times as large, and by 0.2 with 60% more starts, which moved a mean of six sites by 0.1. Most hardly moved, and a few by 1 eV or more. Those starts moved HSE06's vertical levels by 0.4 eV, and formation energies in both HSE06 and r²SCAN by 0.2, apart from two sites in Si₃N₄. Where we compared them, HSE06's gaps of such cells lay from about 1.5 eV under measured ones (SiO₂ and AlN) to about 1 over (Nb₂O₅), so whether a level near an edge is in a real film's gap isn't settled.", "check_against_measurements": "In HSE06, eleven vertical levels in amorphous oxides were 0.9 eV from measured absorption, photoemission and detrapping energies (root mean square), which misses our bar of 0.6, though an absorption also has the attraction that these leave out. The error in a change was 1.2 eV, against 2.1 for predicting none. HSE06's thermodynamic levels in two silicate glasses failed against redox potentials in melts: under 80% of pairs were in order, and changes were worse than predicting none. A melt compensates each charge and these cells don't, and the errors follow the defect's charge, by about 1 eV for each unit.", "definitions": "A level is the Fermi level at which two relaxed charges are equal in energy, whatever barrier lies between them. A vertical level keeps the atoms of its first charge, and has no attraction between electron and hole. Each method's edges are its own highest filled and lowest empty levels of the same cell with nothing added. They can be tail states, and they and the film's own traps can lie on the miscoordinated atoms that a fast quench leaves. U is the level at which a charge gains an electron less that at which it loses one. It is given only at sites where every carrier is on or beside the defect, and the spin on the Ni changes in both steps with no bond between anions made or broken, so its mean needn't be the difference of the mean levels. A carrier counts as spread if under about half of it lies in a sphere of 15 atoms' volume. So small a cell can't hold a shallow, hydrogen-like state. A state with no unpaired electron is spin-restricted. Each method has its own state of each charge, which is the lowest that it found, except that one with a spread carrier has to be 0.7 eV lower to count, and one with a carrier trapped elsewhere 0.5 eV. Charges that weren't tried can be lower, as the film itself can trap further carriers. A bond is any contact within 0.45 Å of the covalent radii's sum that no third atom bridges at over 80°. Formation energies have the Fermi level at the method's own valence edge, and exchange atoms with fcc Ni and Ge. They leave out what the glass itself gained, where undoing the defect shows a gain. If the Ni held all the change, its formal valence would be the charge plus 4. An atom's spin or share is that in its Voronoi cell.", "charges_tried": ["+1", "0", "−1", "−2"], "charges_left_out_as_too_large_for_the_cell": ["−3"], "site": "3 of 6", "place_angstrom": [2.96, 2.74, 10.77], "bonds_of_the_Ge_that_was_there_in_r2scan": "O at 1.74, O at 1.74, O at 1.75, O at 1.77 Å", "the_host_cells_atoms_by_number_of_bonds_in_r2scan": {"Ge": {"4": 36}, "O": {"2": 72}}, "structure_before_relaxing_made_from_the_r2scan_host": {"lattice_angstrom": [[11.871, 0.337, -0.143], [0.337, 11.503, -0.163], [-0.143, -0.163, 11.832]], "positions_angstrom": {"Ge1": [6.49, 5.72, 2.57], "Ge2": [10.63, 5.95, 10.09], "Ge3": [8.64, 4.11, 6.23], "Ge4": [8.66, 0.97, 2.35], "Ge5": [1.53, 6.76, 9.7], "Ge6": [4.38, 7.47, 6.93], "Ge7": [0.75, 2.35, 8.6], "Ge8": [7.07, 1.89, 9.2], "Ge9": [2.0, 2.02, 1.75], "Ge10": [11.28, 3.76, 1.53], "Ge11": [10.43, 9.79, 6.23], "Ge12": [10.94, 9.11, 3.03], "Ge13": [4.74, 0.14, 9.96], "Ge14": [5.95, 2.52, 6.36], "Ge15": [10.2, 1.43, 7.1], "Ge16": [7.87, 9.61, 2.32], "Ge17": [10.35, 2.69, 4.35], "Ge18": [2.46, -0.08, 8.07], "Ge19": [8.98, 5.79, 0.71], "Ge20": [9.36, 3.16, 10.89], "Ge21": [9.09, 7.11, 7.65], "Ge22": [11.99, 11.28, 1.02], "Ge23": [6.32, 7.17, 9.45], "Ge24": [1.17, 9.81, 10.39], "Ge25": [5.7, 9.36, 11.66], "Ge26": [5.48, 4.32, 10.56], "Ge27": [6.53, 2.87, 1.51], "Ge28": [1.08, 4.96, 7.02], "Ge29": [4.41, 2.28, 3.77], "Ge30": [5.75, 7.99, 4.33], "Ge31": [1.73, 9.08, 6.42], "Ge32": [0.99, 6.77, 4.46], "Ge33": [3.48, 6.62, 2.73], "Ge34": [3.84, 4.47, 5.81], "Ge35": [3.2, 8.12, 0.17], "O36": [11.49, 7.48, 3.33], "O37": [11.06, 1.67, 5.58], "O38": [2.1, 1.61, 7.77], "O39": [6.76, 9.13, 3.55], "O40": [5.52, 8.43, 6.01], "O41": [2.46, 7.19, 1.43], "O42": [9.08, 2.77, 7.31], "O43": [4.82, 8.44, 0.72], "O44": [2.28, 10.72, 6.39], "O45": [10.09, 0.27, 1.73], "O46": [4.38, 3.99, 4.21], "O47": [9.88, 4.24, 5.01], "O48": [7.93, 7.46, 8.9], "O49": [0.08, 3.75, 7.76], "O50": [7.67, 6.58, 1.54], "O51": [3.05, 7.05, 10.5], "O52": [8.33, 4.36, -0.11], "O53": [6.54, 6.42, 4.16], "O54": [0.44, 5.8, 10.69], "O55": [4.79, 3.66, 7.03], "O56": [0.74, 8.33, 9.57], "O57": [7.11, 3.57, 5.57], "O58": [8.68, 1.9, 9.9], "O59": [10.59, 2.71, 0.29], "O60": [4.82, 10.84, 11.33], "O61": [4.43, 10.92, 8.32], "O62": [7.86, 1.84, 1.06], "O63": [2.23, 5.81, 3.68], "O64": [4.19, 7.98, 3.56], "O65": [1.06, 0.57, 1.58], "O66": [0.29, 6.03, 5.89], "O67": [5.19, 6.67, 8.23], "O68": [9.32, 8.48, 6.59], "O69": [6.66, 1.46, 7.54], "O70": [6.44, 0.49, 10.02], "O71": [2.78, 1.84, 3.31], "O72": [0.3, 9.51, 2.17], "O73": [10.33, 5.21, 1.71], "O74": [7.35, 9.62, 0.65], "O75": [1.84, 11.0, 9.33], "O76": [2.95, 8.32, 7.47], "O77": [11.46, 2.91, 3.05], "O78": [10.56, 6.72, 8.52], "O79": [6.13, 5.95, 10.69], "O80": [3.72, 4.3, 10.41], "O81": [9.85, 11.31, 6.92], "O82": [3.98, 1.7, 9.82], "O83": [1.92, 5.91, 8.23], "O84": [11.67, 10.81, 11.13], "O85": [1.7, 8.34, 4.85], "O86": [10.59, 10.02, 4.5], "O87": [3.21, 2.17, 0.51], "O88": [3.9, 6.21, 5.83], "O89": [6.46, 3.53, 9.34], "O90": [1.13, 3.53, 1.41], "O91": [9.57, 6.65, 11.31], "O92": [7.99, 11.25, 2.85], "O93": [11.98, 9.39, 6.93], "O94": [5.69, 3.48, 0.15], "O95": [11.3, 1.53, 8.46], "O96": [8.88, 1.99, 3.73], "O97": [5.07, 1.51, 5.2], "O98": [4.82, 5.72, 2.0], "O99": [5.89, 8.75, 10.04], "O100": [9.41, 8.8, 2.23], "O101": [2.19, 4.01, 6.08], "O102": [1.3, 2.78, 10.2], "O103": [5.44, 1.89, 2.43], "O104": [2.25, 9.48, 11.74], "O105": [10.28, 4.25, 9.87], "O106": [7.13, 4.12, 2.59], "O107": [8.41, 5.7, 6.88], "Ni108": [2.96, 2.74, 10.77]}}, "gap_in_hse06_ev": 5.15, "gap_in_r2scan_ev": 3.84, "levels": [{"charges": "+1/0", "above_valence_edge_in_hse06_ev": 1.69, "below_conduction_edge_in_hse06_ev": 3.46, "above_valence_edge_in_r2scan_ev": 0.15}, {"charges": "0/−1", "above_valence_edge_in_hse06_ev": 2.01, "below_conduction_edge_in_hse06_ev": 3.14, "above_valence_edge_in_r2scan_ev": 1.76}, {"charges": "−1/−2", "above_valence_edge_in_hse06_ev": 4.34, "below_conduction_edge_in_hse06_ev": 0.81, "above_valence_edge_in_r2scan_ev": 3.77}], "vertical_levels": [{"from_charge": "+1", "to_charge": "0", "above_valence_edge_in_hse06_ev": 3.83, "below_conduction_edge_in_hse06_ev": 1.32}, {"from_charge": "0", "to_charge": "+1", "above_valence_edge_in_hse06_ev": -0.23, "below_conduction_edge_in_hse06_ev": 5.38, "notes_on_hse06": ["Here it lies within the valence band."]}, {"from_charge": "0", "to_charge": "−1", "above_valence_edge_in_hse06_ev": 3.18, "below_conduction_edge_in_hse06_ev": 1.97}, {"from_charge": "−1", "to_charge": "0", "above_valence_edge_in_hse06_ev": 1.11, "below_conduction_edge_in_hse06_ev": 4.04}, {"from_charge": "−1", "to_charge": "−2", "above_valence_edge_in_hse06_ev": 5.64, "below_conduction_edge_in_hse06_ev": -0.49, "notes_on_hse06": ["Here it lies within the conduction band."]}, {"from_charge": "−2", "to_charge": "−1", "above_valence_edge_in_hse06_ev": 3.16, "below_conduction_edge_in_hse06_ev": 1.99}], "u_by_charge_in_hse06_ev": {"−1": 2.33}, "states_in_hse06": [{"charge": "+1", "unpaired_electrons": 3, "carriers": "on or beside the defect", "lowest_of_the_charges_tried_at_fermi_levels": "below 1.69 eV", "formation_energy_in_r2scan_ev": 4.39, "correction_included_in_hse06_ev": 0.22, "bonds_of_the_added_Ni": "O at 1.76, O at 1.77, O at 1.78 Å", "new_bonds_between_anions": ["O80–O102 at 1.40 Å"], "atoms_with_most_spin": [{"atom": "Ni108", "spin": 1.99}, {"atom": "O80", "spin": 0.38, "from_the_added_atom_angstrom": 1.8, "bonds": "O at 1.40, Ni at 1.78 Å"}, {"atom": "O87", "spin": 0.26, "from_the_added_atom_angstrom": 1.8, "bonds": "Ge at 1.72, Ni at 1.77 Å"}, {"atom": "O82", "spin": 0.26, "from_the_added_atom_angstrom": 1.8, "bonds": "Ge at 1.74, Ni at 1.76 Å"}], "other_minima": [{"uncorrected_energy_over_this_in_hse06_ev": 0.62, "unpaired_electrons": 5}, {"uncorrected_energy_over_this_in_hse06_ev": 0.71, "unpaired_electrons": 3}, {"uncorrected_energy_over_this_in_hse06_ev": 0.8, "unpaired_electrons": 5}, {"uncorrected_energy_over_this_in_hse06_ev": 0.94, "unpaired_electrons": 1}, {"uncorrected_energy_over_this_in_hse06_ev": 1.05, "unpaired_electrons": 3}, {"uncorrected_energy_over_this_in_hse06_ev": 1.1, "unpaired_electrons": 1}], "unpaired_electrons_tried_in_either_method": [1, 3, 5], "starts": {"HSE06": 10, "r²SCAN": 22}, "largest_force_ev_per_angstrom": 0.026, "relaxed_positions_of_atoms_that_moved_over_0.15_angstrom": {"Ge4": [8.6, 1.04, 2.05], "Ge7": [0.67, 2.22, 8.4], "Ge8": [7.3, 1.74, 9.12], "Ge9": [1.79, 1.74, 1.92], "Ge10": [11.4, 3.88, 1.53], "Ge13": [4.92, 0.18, 9.96], "Ge15": [10.12, 1.29, 6.85], "Ge16": [7.84, 9.8, 2.52], "Ge17": [10.33, 2.84, 4.17], "Ge20": [9.51, 3.1, 10.84], "Ge21": [9.09, 7.06, 7.5], "Ge22": [11.73, 11.26, 0.93], "Ge23": [6.44, 7.29, 9.4], "Ge26": [6.53, 4.31, 10.79], "Ge27": [6.28, 2.93, 1.57], "Ge29": [4.21, 2.23, 3.85], "Ge30": [5.81, 8.12, 4.43], "Ge33": [3.49, 6.72, 2.88], "O37": [10.79, 1.57, 5.26], "O38": [2.24, 1.65, 7.88], "O39": [6.69, 9.42, 3.75], "O41": [2.5, 7.33, 1.59], "O45": [9.7, 0.14, 1.1], "O46": [4.29, 3.92, 4.31], "O48": [7.92, 7.66, 8.61], "O51": [2.99, 6.84, 10.69], "O53": [6.68, 6.61, 4.15], "O54": [0.29, 5.89, 10.77], "O57": [7.12, 3.4, 5.54], "O58": [8.88, 1.8, 9.92], "O61": [4.56, 11.04, 8.31], "O62": [7.47, 1.83, 0.96], "O64": [4.23, 8.06, 3.71], "O65": [0.44, 0.64, 2.08], "O67": [5.11, 6.81, 8.41], "O68": [9.43, 8.31, 6.34], "O70": [6.66, 0.36, 9.94], "O71": [2.59, 1.72, 3.49], "O72": [0.01, 9.43, 1.98], "O73": [10.44, 5.35, 1.44], "O74": [7.28, 9.85, 0.88], "O77": [11.61, 3.47, 3.21], "O79": [6.45, 6.01, 10.6], "O80": [1.81, 3.34, 10.38], "O81": [9.73, 11.21, 6.76], "O82": [4.35, 1.82, 10.07], "O84": [11.86, 10.94, 11.06], "O87": [2.86, 1.35, 0.63], "O88": [4.08, 6.16, 5.91], "O89": [6.77, 3.42, 9.35], "O90": [1.22, 3.34, 1.33], "O91": [9.37, 6.7, 11.16], "O92": [8.19, 11.44, 2.99], "O94": [5.63, 3.81, 0.16], "O95": [11.38, 1.29, 8.03], "O96": [9.15, 2.36, 3.02], "O98": [4.79, 5.79, 2.17], "O99": [6.17, 8.8, 10.16], "O100": [9.23, 8.74, 2.44], "O102": [0.74, 2.45, 10.17], "O103": [5.06, 2.02, 2.35], "O107": [8.35, 5.56, 7.0], "Ni108": [3.05, 2.32, 11.15]}}, {"charge": "0", "unpaired_electrons": 2, "carriers": "on or beside the defect", "lowest_of_the_charges_tried_at_fermi_levels": "above 1.69 eV and below 2.01 eV", "formation_energy_in_r2scan_ev": 4.54, "bonds_of_the_added_Ni": "O at 1.75, O at 1.76, O at 1.76, O at 1.78 Å", "atoms_with_most_spin": [{"atom": "Ni108", "spin": 1.33}, {"atom": "O102", "spin": 0.28, "from_the_added_atom_angstrom": 1.8, "bonds": "Ge at 1.75, Ni at 1.78 Å"}, {"atom": "O87", "spin": 0.19, "from_the_added_atom_angstrom": 1.8, "bonds": "Ni at 1.76, Ge at 1.76 Å"}, {"atom": "O80", "spin": 0.1, "from_the_added_atom_angstrom": 1.8, "bonds": "Ni at 1.76, Ge at 1.79 Å"}], "other_minima": [{"uncorrected_energy_over_this_in_hse06_ev": 0.06, "unpaired_electrons": 4}, {"uncorrected_energy_over_this_in_hse06_ev": 0.39, "unpaired_electrons": 2}, {"uncorrected_energy_over_this_in_hse06_ev": 0.46, "unpaired_electrons": 0}, {"uncorrected_energy_over_this_in_hse06_ev": 2.63, "unpaired_electrons": 4, "carriers": "some trapped elsewhere in the film"}], "unpaired_electrons_tried_in_either_method": [0, 2, 4], "starts": {"HSE06": 5, "r²SCAN": 23}, "largest_force_ev_per_angstrom": 0.015, "relaxed_positions_of_atoms_that_moved_over_0.15_angstrom": {"Ge4": [8.64, 1.02, 2.18], "Ge9": [1.94, 1.85, 1.65], "Ge22": [11.84, 11.22, 0.97], "O38": [2.19, 1.66, 7.94], "O39": [6.65, 9.33, 3.58], "O45": [9.85, 0.12, 1.37], "O53": [6.6, 6.56, 4.11], "O61": [4.43, 11.05, 8.45], "O62": [7.73, 1.88, 0.96], "O65": [0.78, 0.57, 1.77], "O71": [2.79, 1.72, 3.18], "O72": [0.15, 9.5, 2.17], "O73": [10.42, 5.28, 1.59], "O77": [11.61, 3.18, 3.13], "O80": [3.64, 4.21, 10.24], "O82": [4.32, 1.88, 10.07], "O87": [2.96, 1.68, 0.23], "O90": [1.21, 3.43, 1.29], "O94": [5.56, 3.69, 0.25], "O96": [9.05, 2.14, 3.42], "O100": [9.3, 8.79, 2.4]}}, {"charge": "−1", "unpaired_electrons": 3, "carriers": "on or beside the defect", "lowest_of_the_charges_tried_at_fermi_levels": "above 2.01 eV and below 4.34 eV", "formation_energy_in_r2scan_ev": 6.3, "correction_included_in_hse06_ev": 0.29, "bonds_of_the_added_Ni": "O at 1.82, O at 1.83, O at 1.84, O at 1.84 Å", "atoms_with_most_spin": [{"atom": "Ni108", "spin": 2.15}, {"atom": "O80", "spin": 0.21, "from_the_added_atom_angstrom": 1.8, "bonds": "Ge at 1.72, Ni at 1.84 Å"}, {"atom": "O102", "spin": 0.21, "from_the_added_atom_angstrom": 1.8, "bonds": "Ge at 1.71, Ni at 1.82 Å"}, {"atom": "O87", "spin": 0.2, "from_the_added_atom_angstrom": 1.8, "bonds": "Ge at 1.71, Ni at 1.83 Å"}], "other_minima": [{"uncorrected_energy_over_this_in_hse06_ev": 0.32, "unpaired_electrons": 1}], "unpaired_electrons_tried_in_either_method": [1, 3], "starts": {"HSE06": 2, "r²SCAN": 18}, "largest_force_ev_per_angstrom": 0.009, "relaxed_positions_of_atoms_that_moved_over_0.15_angstrom": {"O45": [9.94, 0.16, 1.5], "O65": [0.87, 0.6, 1.79], "O73": [10.44, 5.27, 1.59], "O77": [11.55, 3.13, 3.11], "O82": [4.11, 1.81, 9.81], "O87": [3.16, 1.86, 0.43], "O94": [5.63, 3.62, 0.23], "O96": [8.98, 2.1, 3.52]}}, {"charge": "−2", "unpaired_electrons": 2, "carriers": "on or beside the defect", "lowest_of_the_charges_tried_at_fermi_levels": "above 4.34 eV", "formation_energy_in_r2scan_ev": 10.07, "correction_included_in_hse06_ev": 1.15, "bonds_of_the_added_Ni": "O at 1.92, O at 1.93, O at 1.97, O at 1.98 Å", "atoms_with_most_spin": [{"atom": "Ni108", "spin": 1.78}], "other_minima": [{"uncorrected_energy_over_this_in_hse06_ev": 0.29, "unpaired_electrons": 2}, {"uncorrected_energy_over_this_in_hse06_ev": 0.59, "unpaired_electrons": 0}], "unpaired_electrons_tried_in_either_method": [0, 2], "starts": {"HSE06": 3, "r²SCAN": 13}, "largest_force_ev_per_angstrom": 0.022, "relaxed_positions_of_atoms_that_moved_over_0.15_angstrom": {"Ge4": [8.64, 1.03, 2.17], "Ge9": [2.0, 1.84, 1.68], "Ge10": [11.41, 3.83, 1.49], "Ge16": [7.92, 9.75, 2.54], "Ge17": [10.38, 2.84, 4.25], "Ge18": [2.67, 0.12, 8.23], "Ge25": [5.78, 9.35, 11.78], "Ge26": [5.42, 4.33, 10.4], "Ge27": [6.39, 2.9, 1.43], "Ge30": [5.85, 8.04, 4.45], "Ge31": [1.85, 9.25, 6.48], "Ge32": [1.04, 6.9, 4.57], "Ge33": [3.52, 6.77, 2.84], "O37": [10.89, 1.67, 5.43], "O38": [1.96, 1.62, 7.61], "O39": [6.84, 9.29, 3.81], "O40": [5.62, 8.42, 6.13], "O41": [2.48, 7.39, 1.59], "O44": [2.61, 10.78, 6.48], "O45": [9.82, 0.1, 1.35], "O48": [7.93, 7.58, 8.74], "O49": [-0.01, 3.73, 7.61], "O51": [2.98, 6.96, 10.67], "O54": [0.32, 5.83, 10.8], "O61": [4.52, 10.63, 8.38], "O62": [7.65, 1.79, 0.96], "O63": [2.31, 5.96, 3.82], "O64": [4.29, 8.1, 3.66], "O65": [0.66, 0.69, 1.92], "O67": [5.16, 6.8, 8.4], "O68": [9.47, 8.44, 6.53], "O73": [10.46, 5.31, 1.48], "O74": [7.32, 9.73, 0.92], "O75": [1.8, 10.88, 9.14], "O77": [11.6, 3.35, 3.17], "O79": [6.29, 5.88, 10.64], "O80": [3.79, 4.27, 9.98], "O82": [3.59, 1.26, 9.57], "O83": [1.81, 5.88, 8.34], "O85": [1.7, 8.48, 4.91], "O87": [3.03, 1.59, 0.39], "O88": [4.18, 6.16, 5.88], "O90": [1.24, 3.44, 1.32], "O91": [9.4, 6.63, 11.19], "O92": [8.13, 11.4, 3.01], "O93": [12.08, 9.59, 6.97], "O94": [5.55, 3.57, 0.09], "O96": [9.08, 2.26, 3.28], "O99": [6.2, 8.74, 10.23], "O100": [9.36, 8.79, 2.42], "O102": [1.1, 2.84, 10.13]}}]}